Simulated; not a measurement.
{"material": "amorphous Al₆₄Hf₃₆ oxide", "family": "amorphous high-κ oxides", "design": {"base": "Al", "second": "Hf", "second_percent": 36, "third": null, "third_percent": 0, "fourth": null, "fourth_percent": 0, "nitrogen": 0}, "nominal_atomic_percent": {"Al": 23.88, "Hf": 13.43, "O": 62.69}, "method": "One cell of this glass, which learned potentials quenched from the melt and DFT then relaxed. One cell's values scatter about the glass's. Springs kept the hot anions from pairing. So fast a quench leaves more disorder than a real glass has, and the composition may really crystallise or unmix. VASP then calculated the cells in r²SCAN+rVV10 at one k-point, without spin. A learned potential proposes how the ions follow a strain or a field, and directions in which it slides are pinned. That can leave one cell's modulus a fifth too high. The moduli are Voigt's averages, an upper bound. Neighbours are counted within 1.32 times the cation's usual distance to its three nearest anions, and their means are over the cations. The mean bond length averages each kind of bond's median. The formation energy is from the elements' crystals and molecules, with no correction. The electrons' responses are plain r²SCAN's. The spectrum is of independent electrons on a finer mesh, with the empty bands raised by HSE06's shift. Tauc's line is fitted where α is 30,000 to 200,000 per cm, and no gap is given where it ends well below the cells' lowest transitions. The index is at 633 nm, from ε∞ in a finite field, with that spectrum's dispersion.", "check_against_measurements": {"summary": "Against measurements on dense films and bulk glasses of oxides and oxynitrides, this method's mean error, and its root-mean-square error in a change, were: density 1% low and 5% (45 cases); Young's modulus 18% low and 21% (29 cases); index 1% high and 3% (34 cases); dielectric constant κ 3% low and 37% (76 cases); Tauc gap 13% low and 23% (31 cases, and 1 with no value). Over amorphous materials of all sorts, they were 1% high and 2% for 50 bond lengths, and 1% high and 13% for 53 coordination numbers. No formation energy or thermal conductivity was compared.", "properties": {"density": {"bar": "met", "least_change_taken_as_resolved": "12%"}, "Young's modulus": {"bar": "missed, with an error in a change of 21% (23% among films), against a bar of 11% and 64% for predicting no change", "least_change_taken_as_resolved": "26%"}, "refractive index": {"bar": "missed, with an error in a change of 4.1% among films, against a bar of 3.5% and 19% for predicting no change", "least_change_taken_as_resolved": "7%"}, "dielectric constant κ": {"bar": "missed, with an error in a change of 37% (45% among films), against a bar of 15% and 90% for predicting no change", "least_change_taken_as_resolved": "57%"}, "Tauc gap": {"bar": "missed, with an error in a change of 23%, against a bar of 9% and 39% for predicting no change", "least_change_taken_as_resolved": "26%"}, "mean bond length": {"bar": "missed, with an error in a change of 2.7% among films, against a bar of 2% and 22% for predicting no change", "least_change_taken_as_resolved": "4%"}, "mean coordination number": {"bar": "missed, with an error in a change of 13% (15% among films), against a bar of 10% and 69% for predicting no change", "least_change_taken_as_resolved": "17%"}}}, "atoms_in_the_cell": {"Al": 24, "Hf": 14, "O": 64}, "density_g_per_cm3": 6.163, "youngs_modulus_gpa": 169.81, "mean_coordination": 5.342, "mean_bond_length_angstrom": 1.939, "formation_energy_ev_per_atom": -3.428, "bulk_modulus_gpa": 133.075, "shear_modulus_gpa": 65.955, "failures": [], "structure_from_the_learned_potential": {"cubic_cell_side_angstrom": 10.409, "positions_angstrom": {"Al": [[5.251, 2.277, 0.708], [4.665, 4.708, 4.516], [2.4, 9.775, 10.15], [3.958, 1.53, 6.109], [6.381, 0.723, 5.273], [2.262, 3.918, 2.197], [1.507, 1.2, 4.079], [5.718, 10.191, 2.423], [5.981, 6.953, 2.592], [4.946, 0.973, 8.473], [7.574, 2.918, 9.631], [0.094, 8.048, 9.479], [8.765, 8.142, 3.805], [0.797, 6.397, 3.567], [0.36, 4.056, 4.837], [9.73, 2.862, 1.309], [3.099, 7.254, 8.883], [5.037, 8.944, 7.161], [6.463, 7.853, 5.245], [9.943, 0.643, 9.655], [8.134, 5.842, 0.354], [7.179, 4.108, 2.666], [3.999, 5.083, 0.346], [4.101, 2.243, 3.452]], "Hf": [[8.735, 1.366, 3.674], [9.959, 2.326, 6.832], [3.301, 7.47, 5.191], [1.886, 9.834, 6.847], [3.268, 7.618, 1.615], [6.174, 5.905, 8.333], [8.829, 9.395, 6.765], [3.099, 4.116, 7.12], [7.036, 3.472, 6.367], [0.573, 5.142, 9.994], [2.225, 2.269, 9.699], [0.256, 9.697, 2.045], [9.437, 5.991, 6.752], [7.375, 9.214, 9.819]], "O": [[8.027, 1.657, 5.584], [7.102, 7.218, 9.859], [10.047, 4.936, 8.26], [6.735, 9.919, 1.027], [4.714, 0.957, 4.562], [5.763, 1.673, 6.743], [6.553, 3.228, 1.309], [9.329, 9.796, 3.753], [1.444, 6.839, 9.129], [10.341, 0.204, 6.468], [4.192, 5.851, 9.121], [3.624, 8.397, 10.1], [6.386, 3.917, 4.327], [3.931, 10.396, 7.169], [3.431, 5.572, 5.707], [0.083, 2.16, 4.634], [9.534, 9.396, 0.054], [8.217, 2.801, 7.91], [0.97, 4.634, 3.23], [8.7, 3.225, 2.829], [4.834, 6.29, 1.341], [9.174, 4.018, 5.738], [2.274, 1.02, 5.652], [6.901, 0.556, 3.532], [2.369, 2.3, 3.049], [5.838, 9.739, 8.589], [7.547, 5.412, 6.926], [8.901, 1.947, 10.382], [4.824, 8.699, 5.312], [6.021, 1.944, 9.552], [3.841, 3.324, 0.358], [7.333, 5.807, 2.052], [2.113, 4.175, 8.907], [1.579, 8.591, 0.95], [1.105, 3.298, 0.811], [0.527, 1.785, 8.533], [9.307, 4.458, 0.621], [4.745, 1.256, 2.036], [1.293, 9.367, 8.746], [4.778, 8.624, 2.44], [4.025, 4.074, 2.937], [7.163, 4.698, 9.635], [8.488, 7.614, 5.487], [9.535, 7.85, 7.876], [1.262, 3.587, 6.344], [3.585, 0.699, 9.799], [3.515, 2.284, 7.868], [5.343, 4.343, 7.252], [3.905, 3.177, 5.313], [1.169, 0.628, 0.252], [2.428, 7.051, 3.385], [2.405, 5.54, 1.05], [1.682, 10.089, 3.256], [0.345, 5.922, 5.201], [6.1, 7.472, 7.048], [10.094, 7.537, 2.855], [9.694, 6.75, 0.01], [5.341, 6.403, 4.222], [1.597, 8.417, 5.604], [7.057, 8.091, 3.48], [8.567, 10.392, 8.467], [3.454, 7.961, 7.344], [10.06, 1.245, 2.15], [6.963, 9.606, 5.967]]}}, "structure_relaxed_by_dft": {"cubic_cell_side_angstrom": 10.396, "positions_angstrom": {"Al": [[5.256, 2.268, 0.715], [4.657, 4.707, 4.523], [2.396, 9.757, 10.141], [3.95, 1.532, 6.112], [6.376, 0.73, 5.275], [2.264, 3.911, 2.197], [1.506, 1.195, 4.074], [5.703, 10.176, 2.439], [5.972, 6.951, 2.58], [4.944, 0.97, 8.463], [7.575, 2.915, 9.631], [0.088, 8.033, 9.455], [8.748, 8.128, 3.797], [0.79, 6.388, 3.549], [0.358, 4.051, 4.825], [9.723, 2.853, 1.312], [3.089, 7.24, 8.856], [5.025, 8.934, 7.146], [6.442, 7.846, 5.23], [9.936, 0.634, 9.636], [8.122, 5.835, 0.35], [7.177, 4.105, 2.669], [4.004, 5.07, 0.338], [4.101, 2.252, 3.464]], "Hf": [[8.727, 1.369, 3.677], [9.954, 2.341, 6.834], [3.29, 7.462, 5.177], [1.877, 9.828, 6.841], [3.259, 7.595, 1.604], [6.166, 5.905, 8.326], [8.82, 9.389, 6.737], [3.104, 4.12, 7.126], [7.03, 3.471, 6.369], [0.571, 5.126, 9.977], [2.229, 2.254, 9.696], [0.249, 9.679, 2.047], [9.425, 5.986, 6.738], [7.363, 9.212, 9.812]], "O": [[8.018, 1.657, 5.589], [7.1, 7.214, 9.839], [10.04, 4.909, 8.232], [6.72, 9.915, 1.037], [4.712, 0.956, 4.565], [5.757, 1.672, 6.745], [6.558, 3.22, 1.312], [9.317, 9.782, 3.769], [1.436, 6.827, 9.114], [10.333, 0.215, 6.464], [4.178, 5.835, 9.096], [3.614, 8.375, 10.077], [6.38, 3.918, 4.328], [3.921, 10.383, 7.169], [3.413, 5.561, 5.693], [0.085, 2.156, 4.634], [9.521, 9.377, 0.056], [8.209, 2.802, 7.911], [0.968, 4.626, 3.218], [8.702, 3.23, 2.832], [4.842, 6.277, 1.327], [9.156, 4.018, 5.723], [2.273, 1.023, 5.646], [6.896, 0.561, 3.533], [2.37, 2.295, 3.047], [5.836, 9.722, 8.572], [7.54, 5.403, 6.937], [8.897, 1.932, 10.372], [4.807, 8.701, 5.297], [6.019, 1.941, 9.543], [3.842, 3.312, 0.363], [7.33, 5.803, 2.054], [2.11, 4.162, 8.903], [1.578, 8.577, 0.949], [1.104, 3.293, 0.817], [0.536, 1.774, 8.524], [9.288, 4.44, 0.605], [4.74, 1.258, 2.044], [1.277, 9.362, 8.742], [4.76, 8.611, 2.438], [4.013, 4.084, 2.941], [7.143, 4.691, 9.627], [8.454, 7.589, 5.473], [9.534, 7.839, 7.847], [1.269, 3.589, 6.33], [3.59, 0.687, 9.791], [3.513, 2.28, 7.862], [5.331, 4.345, 7.235], [3.912, 3.172, 5.305], [1.171, 0.627, 0.257], [2.418, 7.036, 3.372], [2.409, 5.534, 1.038], [1.685, 10.073, 3.247], [0.341, 5.92, 5.185], [6.076, 7.459, 7.03], [10.075, 7.532, 2.84], [9.676, 6.736, 0.0], [5.335, 6.403, 4.221], [1.584, 8.423, 5.58], [7.041, 8.098, 3.463], [8.563, 10.367, 8.448], [3.433, 7.955, 7.32], [10.046, 1.24, 2.151], [6.949, 9.594, 5.963]]}}, "run_times": ["melt and quench on the learned potential PET-MAD-S 1.6, 6 runs (99 to 102 atoms): 6,459 to 9,044 s each on 4 vCPUs (AMD EPYC).", "r²SCAN+rVV10 relaxation in VASP, 6 runs (99 to 102 atoms): 198 to 369 s each on 16 vCPUs (AMD EPYC, Intel Xeon).", "r²SCAN response to a field in VASP, 4 runs (99 to 102 atoms): 593 to 1,551 s each on 16 vCPUs (AMD EPYC, Intel Xeon).", "r²SCAN+rVV10 force constants in VASP, 4 runs (99 to 102 atoms): 431 to 593 s each on 16 vCPUs (AMD EPYC, Intel Xeon).", "r²SCAN+rVV10 elastic constants in VASP, 6 runs (99 to 102 atoms): 603 to 1,334 s each on 16 vCPUs (AMD EPYC, Intel Xeon).", "HSE06 levels in VASP, 4 runs (99 to 102 atoms): 114 to 205 s each on 16 vCPUs (AMD EPYC).", "r²SCAN optical spectrum in VASP, 4 runs (99 to 102 atoms): 380 to 662 s each on 16 vCPUs (AMD EPYC, Intel Xeon)."]}